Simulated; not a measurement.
{"step": "CHNH2* → CNH2* + H*", "face": "CoAl(110)", "about": "Part of a network of reactions for the thermal atomic layer deposition of CoAl on itself. The slab was cut from the crystal at rev-vdW-DF2's lattice (a = 2.839 Å), and is 6.2 Å thick, with its lowest 50% of atoms held and Al and Co outermost. It's the face that NiAl and RhAl have lowest in rev-vdW-DF2, and its surface energy is 5% above that of CoAl's own lowest, (210), at the middle of the film's range of chemical potentials. In rev-vdW-DF2's tests of this slab with Cl, CO and an adatom, a finer k-mesh than the energies' moved an energy of adsorption by up to 0.02 eV (0.8%), a wider cell (where the site was the same) by 0.006 eV (0.3%), and more held layers by 0.04 eV (1.9%), where the percentages are of those energies' mean size. The clean slab has no moment in rev-vdW-DF2, but r²SCAN+rVV10 has a magnetic state that is 41 meV an atom lower, which isn't used.", "method": "Plane-wave PAW DFT in our DFT code. rev-vdW-DF2 made the structures and vibrations, from starts that learned potentials proposed, and r²SCAN+rVV10, optB88-vdW and RPBE are single points on those structures. optB88-vdW is close kin to rev-vdW-DF2, so their agreement shows little, and RPBE has no dispersion, so it binds large fragments too weakly. A star marks what is adsorbed. Each fragment is alone in its cell on a clean face, where a film that grows is crowded and rough. Energies are electronic, with no zero-point energy unless they say so. The slab is Al32Co32, with its lowest 32 atoms held, in a cell of 0.91 nm² by 22.5 Å, with a dipole correction. Its k-mesh is 2×2 shifted for structures and 3×3 shifted for energies, which are extrapolated from a Gaussian smearing of 0.2 eV. Each energy had a search for lower electronic states. rev-vdW-DF2's also tested for a magnet, and the other methods have spin only where it found one. Wavenumbers are with the slab held still, so by the reduced mass the stretch of a bond to one of its atoms is too low, by up to about half where that atom is much the lighter. Reactants and products are each at their lowest found, and apart, from runs that aren't among those timed here. Atoms count as bonded within 1.22 times the sum of their covalent radii plus 0.1 Å, and hollows of different stacking aren't told apart.", "search": "The learned potential PET-MAD began 18 scans and 40 guesses with the bonds half made, and refined the lowest, which it also tried at 24 other places. Another learned potential climbed from 32 copies of the lowest tops. DFT tried 1 of the lowest paths, and a lower one may exist. Moves between sites and conformers are taken to be faster than the step. One calculator jumped between all these structures, which is the likely cause of any warning on its trajectory's energy.", "known_errors": ["Against 15 barriers of small molecules on Ru, Rh, Ir and NiAl, derived from measurements (three are those of functionals that match molecular beams, one of them RPBE), the mean absolute error was 0.41 eV (46% of the mean size) in rev-vdW-DF2, 0.50 (55%) in r²SCAN+rVV10, 0.35 (39%) in optB88-vdW and 0.16 (18%) in RPBE. On average rev-vdW-DF2 put the 7 from the gas 0.56 eV (77%) too low, the 5 splittings on the surface 0.29 eV (31%) too low and the 3 recombinations 0.28 eV (22%) too high. In rev-vdW-DF2, 29 differences between them of over 0.2 eV (0.87 on average) were 58% off, and 86% had the right sign. So rev-vdW-DF2 missed our pass mark (0.2 eV and 25%, with differences under 50% off and 85% right in sign). RPBE met it. Trends between faces are barely tested. No measured case had a halogen, a precursor or a large ligand, or was on Mo or a silicide.", "A random 162 steps were searched again on PET-MAD alone, about three times as hard and from another seed. In rev-vdW-DF2 its top was over 0.1 eV lower (about 14% of a typical barrier) in 24, and that much higher in 11. Only 10 of the lower ones were converged saddles that lead to the products, and those were at most 0.5 eV lower.", "As a test of the program alone, VASP made r²SCAN+rVV10 single points on the same structures for 1099 steps of smaller fragments without spin. Its barriers differed from our DFT code's by a mean 0.004 eV (0.6% of their mean size), and by at most 0.03."], "outcome": "The top is a saddle that was converged on DFT's forces, with a negative curvature along its mode. DFT relaxations from its two sides gave the structures before and after it. Those could stop at 0.05 eV/Å, so either may be a shelf and no true minimum. The saddle's mode hardly changes the reacting C–H distance, so it's mainly another motion, such as a turn, a slide or an approach to the slab.", "top_above_the_reactants_eV": {"r²SCAN+rVV10": 0.26, "optB88-vdW": 0.19, "RPBE": 0.19}, "reaction_energy_eV": {"rev-vdW-DF2": -1.0, "r²SCAN+rVV10": -1.02, "optB88-vdW": -0.97, "RPBE": -1.06, "range": "0.09 eV, 9% of their mean size (0.05 eV without RPBE)", "signs": "agree"}, "rates": {"about": "By transition-state theory, at kT/h over the highest in free energy of the top and the two sides, with no tunnelling, diffusion or count of equivalent paths. Where two fragments meet, a constant is per site, and is to be multiplied by both coverages. The adsorbate's atoms vibrate harmonically on a rigid slab, with imaginary modes and those under 50 cm⁻¹ raised to that, which understates the entropy of what is loosely bound.", "°C": [200, 300, 400], "forward": {"rev-vdW-DF2_zero_point_change_to_the_top_eV": -0.07, "rev-vdW-DF2_prefactor_over_the_top_at_300_°C_per_s": "9.2e+12", "log10_rate_constant_per_s": {"rev-vdW-DF2": [11.5, 11.8, 12.0], "r²SCAN+rVV10": [10.9, 11.3, 11.6], "optB88-vdW": [11.6, 11.9, 12.1], "RPBE": [11.6, 11.9, 12.1], "range": [0.7, 0.6, 0.5], "range_without_RPBE": [0.7, 0.6, 0.5]}}, "backward": {"rev-vdW-DF2_zero_point_change_to_the_top_eV": 0.09, "rev-vdW-DF2_prefactor_over_the_top_at_300_°C_per_s": "1.7e+12", "log10_rate_constant_per_s": {"rev-vdW-DF2": [-1.5, 0.9, 2.5], "r²SCAN+rVV10": [-2.3, 0.2, 2.0], "optB88-vdW": [-1.0, 1.3, 2.9], "RPBE": [-2.0, 0.5, 2.2], "range": [1.3, 1.1, 0.9], "range_without_RPBE": [1.3, 1.1, 0.9]}}}, "in_rev-vdW-DF2": {"apart": {"CHNH2*": "C to 1 Al and 2 Co; N to 1 Co", "CNH2*": "C to 2 Al and 2 Co", "H*": "H to 2 Co"}, "along_the_path": {"before": {"eV_against_the_top_on_the_structures_mesh": -0.2, "parting_C1–H2_Å": 1.1, "bonded": "C to 1 Al and 2 Co; N to 1 Al"}, "top": {"eV_against_the_top_on_the_structures_mesh": 0.0, "parting_C1–H2_Å": 1.15, "bonded": "C to 1 Al and 2 Co; N to 1 Al"}, "after": {"eV_against_the_top_on_the_structures_mesh": -1.11, "parting_C1–H2_Å": 2.82, "bonded": "C to 2 Al and 2 Co; H to 2 Co"}}, "at_the_top": {"bonds_to_the_slab_Å": {"C1–Co(s)": [1.88, 1.98], "C1–Al(s)": [2.21], "N3–Al(s)": [2.13]}, "own_bonds_Å": {"C1–H2": 1.15, "C1–N3": 1.45, "N3–H4": 1.03, "N3–H5": 1.02}, "bader_charge_e": -0.69, "bader_charges_e": {"C1": -0.3, "H2": 0.01, "N3": -1.16, "H4": 0.38, "H5": 0.39}, "work_function_eV": {"clean": 5.0, "with_it": 4.13}, "d_band_centre_of_the_bonded_atoms_when_clean_eV": -0.72, "largest_move_of_a_slab_atom_Å": 0.19, "wavenumbers_cm-1": "223i 179 240 328 407 552 572 773 1011 1032 1207 1547 2472 3325 3438", "structure_Å": "C1 0.00 0.00 1.28; H2 -0.07 1.07 1.69; N3 0.93 -0.76 2.10; H4 1.52 -0.22 2.75; H5 0.55 -1.60 2.53; Al(s) 1.55 -1.02 0.07; Co(s) 0.53 1.32 -0.10; Co(s) -1.01 -0.80 -0.09"}}, "run_times": ["a search for a fragment's poses with the learned potential PET-MAD (69 atoms): 177 s on 16 vCPUs (AMD EPYC).", "a search for a step's saddles with the learned potential PET-MAD (69 atoms): 1,468 s on 16 vCPUs (AMD EPYC).", "rev-vdW-DF2 search for a saddle and its ends in our DFT code, with the learned potential PET-MAD choosing the steps, 2 runs (69 atoms): 146 to 391 s each on 16 vCPUs (AMD EPYC).", "rev-vdW-DF2 relaxation of a slab in our DFT code (64 atoms): 17 s on 16 vCPUs (AMD EPYC).", "rev-vdW-DF2 single point on a slab in our DFT code, with a search for lower electronic states, 3 runs (64 to 69 atoms): 11 to 375 s each on 16 vCPUs (AMD EPYC).", "r²SCAN+rVV10 single point on a slab in our DFT code, with a search for lower electronic states, 2 runs (64 to 69 atoms): 62 to 158 s each on 16 vCPUs (AMD EPYC).", "optB88-vdW single point on a slab in our DFT code, with a search for lower electronic states, 2 runs (64 to 69 atoms): 23 to 39 s each on 16 vCPUs (AMD EPYC).", "RPBE single point on a slab in our DFT code, with a search for lower electronic states, 2 runs (64 to 69 atoms): 15 to 49 s each on 16 vCPUs (AMD EPYC, Intel Xeon).", "searches for saddles and their ends with a learned potential, and not DFT (69 atoms): 23 s on one shared H100.", "rev-vdW-DF2 force constants of an adsorbate by finite differences in our DFT code (69 atoms): 344 s on 16 vCPUs (AMD EPYC)."]}